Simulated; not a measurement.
{"formula": "NaRhO2", "space_group": "R-3m", "property": "electric field gradients and quadrupole couplings", "method": {"name": "r²SCAN", "program": "dft", "known_error": "In our tests on 74 crystals, 83 quadrupole couplings of various elements lay typically 10% from the measured ones, and within 25% four times in five, though small ones can be far off."}, "notes": ["The gradients are for atoms at rest. Vzz is the tensor's principal value of largest size. A coupling is the size of eQVzz/h, for the isotope's tabulated quadrupole moment Q (Stone, IAEA, INDC(NDS)-0833, 2021).", "The remaining notes are on the crystal's structure and ground state.", "In our tests on compounds of Rh, Ir, Pd, Pt or Au with oxygen or a halogen, the gap in r²SCAN was typically 30 to 50% narrower than HSE06's, which may itself be too wide."], "values": {"sites": {"Na": {"Vzz_1e21_V_per_m2": -0.48, "asymmetry": 0.0, "Vzz_axis": "along c", "isotope": "23Na", "quadrupole_coupling_size_MHz": 1.21, "highest_NQR_line_MHz": 0.606}, "Rh": {"Vzz_1e21_V_per_m2": -0.47, "asymmetry": 0.0}, "O": {"Vzz_1e21_V_per_m2": -4.32, "asymmetry": 0.0, "isotope": "17O", "quadrupole_coupling_size_MHz": 2.67, "highest_NQR_line_MHz": 0.802}}}, "structure": {"cell": {"a": 3.116, "c": 15.318}, "sites": [["Na", "3a", 0, 0, 0], ["Rh", "3b", 0, 0, 0.5], ["O", "6c", 0, 0, 0.2337]], "relaxed_in": "r²SCAN", "starting_structure": "a measured one from the Crystallography Open Database"}, "ground_state": {"method": "r²SCAN", "program": "dft", "energy_above_hull_meV_per_atom": 0, "magnetic_order": "none"}, "run_times": {"this_property": ["r²SCAN single point with electric field gradients (4 atoms, 864 k-points): 3 s on 4 vCPUs (AMD EPYC)."]}}